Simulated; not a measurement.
{"step": "SiH2OC(CH3)(CHC(CH3)(O))* → SiHOC(CH3)(CHC(CH3)(O))* + H*", "face": "Ru(10-11)", "about": "Part of a network of reactions for the thermal atomic layer deposition of Ru on itself. The slab was cut from the crystal at rev-vdW-DF2's lattice (a = 2.711, c = 4.276 Å), and is 6.5 Å thick, with its lowest 50% of atoms held. In rev-vdW-DF2 its surface energy is 10% above that of the lowest face that was tried, (0001). In rev-vdW-DF2's tests of this slab with Cl, CO and an adatom, a finer k-mesh than the energies' moved an energy of adsorption by up to 0.02 eV (1.0%), a wider cell (where the site was the same) by 0.008 eV (0.4%), and more held layers by 0.09 eV (4.8%), where the percentages are of those energies' mean size.", "method": "Plane-wave PAW DFT in our DFT code. rev-vdW-DF2 made the structures and vibrations, from starts that learned potentials proposed, and r²SCAN+rVV10, optB88-vdW and RPBE are single points on those structures. optB88-vdW is close kin to rev-vdW-DF2, so their agreement shows little, and RPBE has no dispersion, so it binds large fragments too weakly. A star marks what is adsorbed. Each fragment is alone in its cell on a clean face, where a film that grows is crowded and rough. Energies are electronic, with no zero-point energy unless they say so. The slab is Ru56, with its lowest 28 atoms held, in a cell of 0.93 nm² by 25 Å, with a dipole correction. Its k-mesh is 2×2 shifted for structures and 3×3 for energies, which are extrapolated from a Gaussian smearing of 0.2 eV. Each energy had a search for lower electronic states. rev-vdW-DF2's also tested for a magnet, and the other methods have spin only where it found one. Wavenumbers are with the slab held still, so by the reduced mass the stretch of a bond to one of its atoms is too low, by up to about half where that atom is much the lighter. Reactants and products are each at their lowest found, and apart, from runs that aren't among those timed here. Atoms count as bonded within 1.22 times the sum of their covalent radii plus 0.1 Å, and hollows of different stacking aren't told apart.", "search": "The learned potential PET-MAD began 18 scans and 40 guesses with the bonds half made, and refined the lowest, which it also tried at 24 other places. Another learned potential climbed from 32 copies of the lowest tops. DFT tried 3 of the lowest paths, and a lower one may exist. Moves between sites and conformers are taken to be faster than the step. One calculator jumped between all these structures, which is the likely cause of any warning on its trajectory's energy.", "known_errors": ["Against 15 barriers of small molecules on Ru, Rh, Ir and NiAl, derived from measurements (three are those of functionals that match molecular beams, one of them RPBE), the mean absolute error was 0.41 eV (46% of the mean size) in rev-vdW-DF2, 0.50 (55%) in r²SCAN+rVV10, 0.35 (39%) in optB88-vdW and 0.16 (18%) in RPBE. On average rev-vdW-DF2 put the 7 from the gas 0.56 eV (77%) too low, the 5 splittings on the surface 0.29 eV (31%) too low and the 3 recombinations 0.28 eV (22%) too high. In rev-vdW-DF2, 29 differences between them of over 0.2 eV (0.87 on average) were 58% off, and 86% had the right sign. So rev-vdW-DF2 missed our pass mark (0.2 eV and 25%, with differences under 50% off and 85% right in sign). RPBE met it. Trends between faces are barely tested. No measured case had a halogen, a precursor or a large ligand, or was on Mo or a silicide.", "A random 162 steps were searched again on PET-MAD alone, about three times as hard and from another seed. In rev-vdW-DF2 its top was over 0.1 eV lower (about 14% of a typical barrier) in 24, and that much higher in 11. Only 10 of the lower ones were converged saddles that lead to the products, and those were at most 0.5 eV lower.", "As a test of the program alone, VASP made r²SCAN+rVV10 single points on the same structures for 1099 steps of smaller fragments without spin. Its barriers differed from our DFT code's by a mean 0.004 eV (0.6% of their mean size), and by at most 0.03."], "outcome": "On the lowest proposed path DFT found no saddle, and its start relaxed straight to the products. The top is no stationary point: DFT relaxed it with its reacting coordinates held where PET-MAD's path was highest, and with springs on any other bond within the adsorbate that was about to part.", "reaction_energy_eV": {"rev-vdW-DF2": -0.7, "r²SCAN+rVV10": -0.76, "optB88-vdW": -0.68, "RPBE": -0.76, "range": "0.08 eV, 11% of their mean size (0.08 eV without RPBE)", "signs": "agree"}, "in_rev-vdW-DF2": {"apart": {"SiH2OC(CH3)(CHC(CH3)(O))*": "C to 1 Ru (×3); O to 2 Ru; O to 1 Ru; Si to 3 Ru; H to 1 Ru", "SiHOC(CH3)(CHC(CH3)(O))*": "C to 1 Ru (×3); O to 2 Ru; Si to 2 Ru", "H*": "H to 3 Ru"}, "along_the_path": {"top": {"eV_against_the_top_on_the_structures_mesh": 0.0, "parting_Si15–H17_Å": 2.18, "bonded": "C to 1 Ru (×2); O to 2 Ru; C to 2 Ru; Si to 4 Ru; H to 1 Ru (×2)"}, "after": {"eV_against_the_top_on_the_structures_mesh": -0.7, "parting_Si15–H17_Å": 3.56, "bonded": "C to 1 Ru (×2); O to 2 Ru; C to 2 Ru; Si to 4 Ru; H to 2 Ru; H to 3 Ru"}}, "at_the_top": {"bonds_to_the_slab_Å": {"C5–Ru(s)": [2.12], "O6–Ru(s)": [2.18, 2.2], "C7–Ru(s)": [2.41, 2.49], "C9–Ru(s)": [2.22], "Si15–Ru(s)": [2.37, 2.39, 2.42, 2.45], "H16–Ru(s)": [1.75], "H17–Ru(s)": [1.67]}, "own_bonds_Å": {"C1–C5": 1.51, "C5–O6": 1.39, "C5–C7": 1.46, "C7–C9": 1.46, "C9–C10": 1.51, "C9–O14": 1.44, "O14–Si15": 1.68, "Si15–H16": 1.77}, "bader_charge_e": -0.41, "bader_charges_e": {"C1": 0.02, "C5": 0.42, "O6": -0.98, "C7": -0.14, "C9": 0.35, "C10": 0.03, "O14": -1.3, "Si15": 1.6}, "work_function_eV": {"clean": 5.2, "with_it": 4.54}, "d_band_centre_of_the_bonded_atoms_when_clean_eV": -1.38, "largest_move_of_a_slab_atom_Å": 0.16, "wavenumbers_cm-1": "224i 99 127 140 167 180 222 229 242 253 283 288 298 348 353 357 409 438 452 493 550 628 673 786 801 821 858 920 981 987 1002 1041 1130 1184 1210 1341 1344 1365 1401 1407 1421 1424 1518 1741 2883 2899 2940 2955 3013 3022 3051", "structure_Å": "C1 0.00 0.00 2.90; H2 1.08 -0.02 3.11; H3 -0.31 -0.98 2.48; H4 -0.55 0.15 3.84; C5 -0.34 1.11 1.93; O6 -1.65 1.09 1.48; C7 0.31 2.41 2.11; H8 1.29 2.35 2.58; C9 -0.34 3.71 2.21; C10 0.37 4.77 3.02; H11 0.17 4.60 4.10; H12 -0.03 5.77 2.77; H13 1.45 4.76 2.85; O14 -1.74 3.73 2.55; Si15 -2.86 3.77 1.31; H16 -4.02 2.53 1.79; H17 -4.35 5.28 1.81; Ru(s) 0.61 1.06 0.04; Ru(s) -1.73 -0.26 -0.24; Ru(s) -1.71 2.38 -0.30; Ru(s) 0.49 3.81 0.16; Ru(s) -1.70 5.18 -0.31; Ru(s) -4.34 5.21 0.14; Ru(s) -4.39 2.40 0.09"}}, "notes": ["Past the top further bonds part, to give SiOC(CH3)(CHC(CH3)(O))* + 2 H*, so the path doesn't end at the equation's products, and any backward rate follows only from detailed balance.", "In rev-vdW-DF2, r²SCAN+rVV10, optB88-vdW, RPBE the top lies below the reactants or the products, so the barrier is at least the rise to the higher of those."], "run_times": ["a search for a fragment's poses with the learned potential PET-MAD (73 atoms): 942 s on 16 vCPUs (Intel Xeon).", "a search for a step's saddles with the learned potential PET-MAD (73 atoms): 907 s on 16 vCPUs (AMD EPYC).", "rev-vdW-DF2 search for a saddle and its ends in our DFT code, with the learned potential PET-MAD choosing the steps, 2 runs (73 atoms): 1,133 to 1,585 s each on 16 vCPUs (AMD EPYC, Intel Xeon).", "rev-vdW-DF2 relaxation of a slab in our DFT code (56 atoms): 27 s on 16 vCPUs (AMD EPYC).", "rev-vdW-DF2 single point on a slab in our DFT code, with a search for lower electronic states, 3 runs (56 to 73 atoms): 19 to 386 s each on 16 vCPUs (AMD EPYC).", "r²SCAN+rVV10 single point on a slab in our DFT code, with a search for lower electronic states, 2 runs (56 to 73 atoms): 107 to 164 s each on 16 vCPUs (AMD EPYC).", "optB88-vdW single point on a slab in our DFT code, with a search for lower electronic states, 2 runs (56 to 73 atoms): 47 to 68 s each on 16 vCPUs (AMD EPYC, Intel Xeon).", "RPBE single point on a slab in our DFT code, with a search for lower electronic states, 2 runs (56 to 73 atoms): 29 to 42 s each on 16 vCPUs (AMD EPYC).", "searches for saddles and their ends with a learned potential, and not DFT (73 atoms): 22 s on one shared H100.", "rev-vdW-DF2 force constants of an adsorbate by finite differences in our DFT code, 3 runs (73 atoms): 628 to 1,001 s each on 16 vCPUs (AMD EPYC, Intel Xeon)."]}